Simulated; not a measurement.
{"formula": "SrAg2NpBr8", "space_group": "P-1", "property": "altermagnetism and spin splitting", "method": {"name": "r²SCAN+U (U = 1 eV on Np)", "program": "dft", "known_error": "Its classing of a given order agreed with a second analysis for all 137 antiferromagnets in our tests, so it is as sure as the calculated order and structure."}, "notes": ["These values belong to the calculated collinear order, which may well not be the real one, and another order would have others.", "In the calculated order, spins are opposed in all of the Np–Np pairs at 6.92 Å and in none at 7.12 Å. The real crystal's pattern can be another.", "The values leave out spin–orbit coupling.", "The remaining notes are on the crystal's structure and ground state.", "The moments on neptunium are the spins alone, without the orbital moment, which opposes the spin and is usually as large or larger. The real moments on neptunium, and their order, may be quite different, or they may vanish.", "r²SCAN+U can choose the wrong magnetic order, or give one to a crystal that really has none."], "caution": "The crystal's structure or ground state is in some doubt; see the notes after the results.", "structure": {"cell": {"a": 6.923, "b": 7.122, "c": 8.938, "alpha": 71.75, "beta": 89.33, "gamma": 78.31}, "sites": [["Ag", "2i", 0.4898, 0.3209, 0.1874], ["Sr", "1a", 0, 0, 0], ["Np", "1b", 0, 0, 0.5], ["Br", "2i", 0.0898, 0.2608, 0.2075], ["Br", "2i", 0.1262, 0.2225, 0.6699], ["Br", "2i", 0.372, 0.7632, 0.5217], ["Br", "2i", 0.4104, 0.7431, 0.0799]], "relaxed_in": "r²SCAN+U (U = 1 eV on Np)", "starting_structure": "a calculated one from the Alexandria database"}, "values": {"is_altermagnet": false, "largest_spin_moment_within_a_sphere_μB": 3.0}, "ground_state": {"method": "r²SCAN+U", "program": "dft", "energy_above_hull_meV_per_atom": 28, "magnetic_order": "antiferromagnetic", "kind_of_order_is_decided_in_this_method": false}, "notes_on_the_results": {"notes": ["It isn't an altermagnet, since a translation takes one spin's atoms to the other's, which makes the two spins' bands the same at every k-point. None of the orders that were searched is one.", "The remaining notes are on the crystal's structure and ground state.", "The magnetic order is undecided, since the lowest states are too close to rank with confidence."]}}